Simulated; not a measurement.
{"formula": "LuAuSi", "space_group": "P-6m2", "property": "Bader charges", "method": {"name": "r²SCAN, with Bader's analysis of the density", "program": "our DFT code", "known_error": "In our tests on over 100 crystals, our DFT code's and VASP's mean charges of an element differed by 0.01 e in the median, and by about 0.3 e at most, in perchlorates, where our DFT code's match a calculation with all the electrons."}, "notes": ["Sites are numbered by element in the order of the structure's list, and are given only where an element's atoms differ by 0.05 e or more.", "A Bader charge is not an oxidation state: in a salt it's usually smaller, and in an alloy it also counts how the atoms share the space.", "Our own script averages the atoms' charges, and gives any maximum of the density on a bond between two like atoms of a non-metal or metalloid to those atoms.", "Electrons between the atoms, as in an electride, count as an atom's unless the density has a maximum there.", "The values leave out spin–orbit coupling."], "values": {"mean_charges_e": {"Lu": 1.72, "Au": -1.5, "Si": -0.22}, "charges_of_unlike_sites_e": {"Lu1": 1.78, "Lu2": 1.67}, "mean_basin_volumes_Å3": {"Lu": 14.2, "Au": 24.9, "Si": 17.9}}, "structure": {"cell": {"a": 4.282, "c": 7.175}, "sites": [["Lu", "1a", 0, 0, 0], ["Lu", "1b", 0, 0, 0.5], ["Au", "2h", "1/3", "2/3", 0.2181], ["Si", "2i", "2/3", "1/3", 0.2882]], "relaxed_in": "r²SCAN", "starting_structure": "a measured one from the Crystallography Open Database"}, "ground_state": {"method": "r²SCAN", "program": "our DFT code", "energy_above_hull_meV_per_atom": 0, "magnetic_order": "none"}, "run_times": {"this_property": ["Our DFT code, r²SCAN single point with Bader charges (6 atoms, 1,008 k-points): 32 s on 4 vCPUs (AMD EPYC)."]}}